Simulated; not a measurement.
{"formula": "VFeNiPt", "space_group": "I-4m2", "property": "Bader charges", "method": {"name": "r²SCAN, with Bader's analysis of the density", "program": "our DFT code", "known_error": "In our tests on over 100 crystals, our DFT code's and VASP's mean charges of an element differed by 0.01 e in the median, and by about 0.3 e at most, in perchlorates, where our DFT code's match a calculation with all the electrons."}, "notes": ["A Bader charge is not an oxidation state: in a salt it's usually smaller, and in an alloy it also counts how the atoms share the space.", "Our own script averages the atoms' charges, and gives any maximum of the density on a bond between two like atoms of a non-metal or metalloid to those atoms.", "Electrons between the atoms, as in an electride, count as an atom's unless the density has a maximum there.", "The values leave out spin–orbit coupling.", "The remaining notes are on the crystal's structure and ground state.", "r²SCAN puts the magnetic metals Cr, Fe and Co too low in energy beside many of their compounds, so one that has been made can seem unstable, most of all where that element is among its competing phases.", "r²SCAN can give a metal moments that are too large, or that the real one lacks, and can choose the wrong order."], "structure": {"cell": {"a": 3.714, "c": 7.43}, "sites": [["V", "2a", 0, 0, 0], ["Fe", "2c", 0, 0.5, 0.25], ["Ni", "2b", 0, 0, 0.5], ["Pt", "2d", 0, 0.5, 0.75]], "relaxed_in": "r²SCAN", "starting_structure": "a calculated one from the Alexandria database"}, "values": {"mean_charges_e": {"V": 1.16, "Fe": 0.32, "Ni": -0.21, "Pt": -1.26}, "mean_basin_volumes_Å3": {"V": 9.5, "Fe": 11.2, "Ni": 11.8, "Pt": 18.8}}, "ground_state": {"method": "r²SCAN", "program": "our DFT code", "energy_above_hull_meV_per_atom": 70, "magnetic_order": "ferrimagnetic"}, "run_times": {"this_property": ["Our DFT code, r²SCAN single point with Bader charges (4 atoms, 3,888 k-points, spin-polarised): 2.2 min on 4 vCPUs (AMD EPYC)."]}}